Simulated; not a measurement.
{"molecule": "Ti(NMe2)2", "what": "The cross section and rate for the ionisation of bis(dimethylamido)titanium by electrons, with its polarisability, in the gas", "formula": "C4H12N2Ti", "ligands": {"NMe2": "dimethylamido"}, "about": "Each species is calculated as one molecule in vacuum, in its lowest form found. Molecules are chosen to fill series, and some have never been made.", "series": ["The ions of M(NMe2)2, in the gas", "The ions of Ti(NMe2)X, in the gas", "The ions of TiX2, in the gas", "The ions of TiCp₂₋ₙ(NMe2)ₙ, in the gas", "The ions of TiFₙ(NMe2)2, in the gas", "The ions of TiF₂₋ₙ(NMe2)ₙ, in the gas", "The ions of TiClₙ(NMe2)2, in the gas", "The ions of TiCl₂₋ₙ(NMe2)ₙ, in the gas", "The ions of Ti(NH2)ₙ(NMe2)2, in the gas", "The ions of Ti(NH2)₂₋ₙ(NMe2)ₙ, in the gas", "The ions of Ti(NMe2)ₙ, in the gas", "The ions of Ti(NMe2)2(OH)ₙ, in the gas", "The ions of Ti(NMe2)₂₋ₙ(OH)ₙ, in the gas"], "method": {"structure": "The lowest form found of the neutral, a triplet, from starts that the learned potential OrbMol-v2 proposed. It was relaxed in ωB97X-D3(BJ), in PySCF.", "cross_section": "The binary-encounter-Bethe (BEB) model of Kim and Rudd (Phys. Rev. A 50, 3954), a formula with no fitted constant, on the binding and kinetic energies of Hartree–Fock orbitals from PySCF 2.15.1. Those are in def2-TZVP. The level with the largest share (98%) of the orbital that ωB97X-D3(BJ)'s ion lacks is moved to ωB97M-V's vertical ionisation energy, as is any that lies above that, and the others keep Hartree–Fock's energies, which are often too deep. The rates depend strongly on those levels, so they're rougher than the peak. It's the total over all the ions that a collision gives, but leaves out excitation followed by autoionisation. Orbitals of like energies are listed together. Atoms beyond Ne have that basis uncontracted, and SBKJC core potentials, after Huo and Kim (Chem. Phys. Lett. 319, 576). Ionisation from those cores is left out.", "on_G₀W₀'s_levels": "The same sum, on ωB97X-D3(BJ)'s orbitals in that basis, with their binding energies from PySCF's G₀W₀ (density-fitted, by analytic continuation), and with no level moved. Each estimates a band of the photoelectron spectrum, without spin–orbit coupling, though beyond about 20 eV a real band often breaks up into satellites. Levels that DFT puts deeper than 40 eV only keep DFT's energies, and are marked so. A level's make-up is Löwdin's, in the free atoms' orbitals. Each spin has levels of its own, which only roughly stand for the ion's multiplets.", "dipole_and_polarisability": "ωB97M-V without its VV10 term, in PySCF, with all electrons in x2c-TZVPPall and diffuse functions. The polarisability is the electronic part alone, from the dipole in small static fields."}, "checks_against_measurements": ["On 1 measured peak cross section of a transition metal's compound, BEB on Hartree–Fock's levels is off by 0.30 Å² (2.0%), but that is too few to judge. BEB on G₀W₀'s levels is off by 9.7%.", "The rates, and the cross sections away from the peak, aren't checked.", "On 23 measured first photoelectron bands of transition metals' compounds (mostly closed shells), G₀W₀ is off by a mean of 0.25 eV (2.6%) and at most 0.7 eV, which passes the limit of 5% that was set beforehand. Their deeper levels aren't checked.", "On 16 measured polarisabilities (of hydrides, halides, three metallocenes and OsO4), ωB97M-V is off by a mean of 0.31 Å³ (3.6%), which passes the limit of 6% that was set beforehand, as do its trends. It had no case like this one, so this counts as unchecked."], "vertical_ionisation_energy_eV": {"ωB97M-V": 5.8, "PBE0-D3(BJ)": 5.82, "r²SCAN-D4": 5.83, "B2GP-PLYP-D3(BJ)": 5.73, "CCSD(T)": 5.82}, "Hartree–Fock_orbitals_[binding_eV,kinetic_eV,electrons]": [[7.0, 43.2, 1, "moved to the ionisation energy"], [8.6, 38.6, 1], [8.9, 40.6, 2], [9.2, 41.2, 1], [10.7, 97.3, 1], [11.8, 45.1, 3], [12.1, 49.2, 1], [13.7, 33.7, 4], [14.4, 27.2, 4], [16.0, 33.9, 4], [16.4, 26.0, 4], [16.5, 28.9, 2], [17.0, 28.8, 2], [22.0, 40.0, 4], [25.6, 36.7, 4], [31.5, 47.2, 4], [46.7, 65.6, 2], [47.6, 63.7, 1], [50.3, 65.0, 3], [77.4, 36.9, 1], [80.1, 37.0, 1], [305.9, 436.0, 8], [421.8, 601.9, 4]], "BEB_cross_section_Å²": {"8 eV": 0.427, "10 eV": 1.09, "12 eV": 2.02, "15 eV": 3.84, "20 eV": 7.87, "30 eV": 13.8, "50 eV": 18.8, "70 eV": 19.9, "100 eV": 19.4, "200 eV": 15.5, "500 eV": 9.14, "1000 eV": 5.55}, "its_peak": {"eV": 74, "Å²": 19.9}, "BEB_rate_coefficient_for_Maxwellian_electrons_m³_per_s": {"kT = 2 eV": {"value": 1.4e-15, "with_the_methods'_highest_and_lowest_ionisation_energies": [1.4e-15, 1.5e-15]}, "kT = 3 eV": {"value": 7e-15, "with_the_methods'_highest_and_lowest_ionisation_energies": [6.9e-15, 7.1e-15]}, "kT = 5 eV": {"value": 3.3e-14, "with_the_methods'_highest_and_lowest_ionisation_energies": [3.3e-14, 3.3e-14]}, "kT = 10 eV": {"value": 1.5e-13, "with_the_methods'_highest_and_lowest_ionisation_energies": [1.5e-13, 1.5e-13]}}, "on_G₀W₀'s_levels": {"G₀W₀_levels_[binding_eV,kinetic_eV,electrons,make-up]": [[6.0, 48.3, 1, "49% Ti 3d, 44% Ti 4s"], [6.6, 97.7, 1, "95% Ti 3d"], [7.9, 41.5, 2, "72% N 2p"], [8.2, 44.4, 2, "60% N 2p"], [10.7, 48.7, 3, "47% N 2p"], [10.8, 47.6, 1, "45% N 2p, 20% C 2p"], [12.9, 34.1, 4, "52% C 2p, 33% H 1s"], [13.6, 27.8, 4, "59% C 2p, 38% H 1s"], [14.8, 35.1, 4, "48% C 2p, 28% N 2p"], [15.2, 26.3, 4, "53% C 2p, 26% H 1s"], [15.3, 29.1, 2, "52% C 2p, 27% H 1s"], [15.7, 29.0, 2, "48% C 2p, 24% H 1s"], [19.6, 41.1, 4, "32% H 1s, 24% C 2p"], [22.7, 37.9, 4, "48% C 2s, 32% H 1s"], [26.8, 47.8, 4, "41% N 2s, 28% C 2s"], [41.3, 64.2, 3, "98% Ti 3p", "DFT's"], [42.9, 64.5, 3, "98% Ti 3p", "DFT's"], [66.5, 36.5, 1, "97% Ti 3s", "DFT's"], [68.0, 36.7, 1, "97% Ti 3s", "DFT's"], [279.9, 435.5, 8, "99% C 1s", "DFT's"], [391.0, 601.4, 4, "100% N 1s", "DFT's"]], "BEB_cross_section_Å²": {"8 eV": 0.456, "10 eV": 1.6, "12 eV": 2.9, "15 eV": 5.18, "20 eV": 10.0, "30 eV": 16.7, "50 eV": 21.9, "70 eV": 23.0, "100 eV": 22.2, "200 eV": 17.6, "500 eV": 10.3, "1000 eV": 6.25}, "its_peak": {"eV": 72, "Å²": 23.0}, "BEB_rate_coefficient_for_Maxwellian_electrons_m³_per_s": {"kT = 2 eV": 1.9e-15, "kT = 3 eV": 9.3e-15, "kT = 5 eV": 4.3e-14, "kT = 10 eV": 1.8e-13}, "agreement": "Its first level, at 5.97 eV, is 3% above ωB97M-V's vertical ionisation energy. Its peak is 15% above that on Hartree–Fock's levels, and its rate at kT = 3 eV is 33% above theirs."}, "in_ωB97M-V": {"dipole_moment_D": 1.02, "mean_polarisability_Å³": 20.0}, "atoms_in_ωB97X-D3(BJ)_Å": "Ti 0.000 0.000 0.000; C 0.010 -3.098 0.409; N -0.046 -1.872 -0.345; C -0.177 -2.064 -1.774; H 0.112 -2.874 1.483; H -0.905 -3.709 0.277; H 0.873 -3.729 0.113; H 0.677 -2.617 -2.215; H -0.215 -1.082 -2.295; H -1.107 -2.600 -2.053; C 0.144 2.335 1.400; N 0.153 0.912 1.665; C 0.271 0.574 3.060; H 0.047 2.526 0.309; H 1.078 2.839 1.722; H -0.706 2.858 1.884; H -0.569 0.980 3.659; H 0.272 -0.521 3.183; H 1.210 0.964 3.504", "run_times": ["ωB97X-D3(BJ) relaxations of a neutral species, with its vibrations, and its single points in four functionals and with spin–orbit coupling, and its ions at that structure, its Hartree–Fock orbitals and its dipole in small fields, in PySCF (19 atoms): 2,494 s on 8 vCPUs (AMD EPYC).", "ωB97X-D3(BJ) single points of a neutral and its cation, with the neutral's Hartree–Fock orbitals and G0W0 levels, in PySCF (19 atoms): 296 s on 8 vCPUs (AMD EPYC)."]}